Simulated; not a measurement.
{"formula": "ZrCu7In5", "space_group": "Imm2", "property": "relaxed structure and formation energy", "method": {"name": "r²SCAN", "program": "dft", "known_error": "On alloys and other crystals with few anions or none in our tests, it missed measured formation enthalpies by 0.05 eV per atom and volumes by 1.5% on average. Its competing phases and elements may have used any of our builds. Put on one zero, their energies agreed within 0.13 meV per atom in nine of ten, but about one magnetic run in fifty ended in another state."}, "notes": ["A learned potential took the relaxation's first steps, and DFT finished it. No distortion of lower symmetry was looked for, except any that an order of spins or orbitals brings, so the crystal may be unstable against one.", "The hull is built from a list of measured and predicted phases of these elements, in the same method. Most of those were relaxed by a learned potential and then loosely by DFT, which in a few left the potential's cell as it was.", "In our tests the cohesive energies of 22 transition metals missed by 0.4 eV per atom on average, and a compound carries its elements' errors in proportion.", "The states at the Fermi level are averaged over about 0.1 eV.", "A label such as Cu1 counts that element's sites, in the structure's order.", "The formation energy is relative to ω-Zr (lower in r²SCAN than its usual form), fcc Cu and tetragonal In.", "Our list of phases has no other structure of this formula, so none was compared."], "values": {"formation_energy_eV_per_atom": -0.107, "energy_above_hull_meV_per_atom": 22, "cohesive_energy_eV_per_atom": 3.56, "band_gap_eV": 0.0, "states_at_fermi_level_per_eV_per_atom": 0.3, "unenhanced_sommerfeld_coefficient_mJ_per_K2_per_mol_of_atoms": 0.7, "density_g_per_cm3": 8.78, "volume_Å3_per_atom": 16.14, "magnetic_order": "none", "dimensions_of_bonding": 3, "is_polar": true, "nearest_neighbours_Å": {"Cu–Cu": 2.52, "Cu–In": 2.59, "Zr–In": 2.96}, "neighbours": {"Zr": "6 In at 2.96 to 3.13 Å and 10 Cu (2 at 3.01, 4 at 3.29 and 4 at 3.31 Å)", "Cu1": "6 Cu (2 at 2.57 and 4 at 2.60 Å), 5 In (2 at 2.98, 1 at 3.17 and 2 at 3.20 Å) and 2 Zr at 3.01 Å", "Cu2": "5 Cu (2 at 2.52, 1 at 2.57 and 2 at 2.70 Å), 5 In at 2.59 to 2.86 Å and 2 Zr at 3.31 Å [distorted icosahedron]", "Cu3": "5 Cu (1 at 2.52, 3 at 2.60 and 1 at 2.70 Å), 5 In at 2.67 to 2.75 Å and 1 Zr at 3.29 Å", "In1": "6 Cu (4 at 2.75 and 2 at 2.82 Å), 7 In (1 at 2.93, 2 at 2.99 and 4 at 3.36 Å) and 1 Zr at 3.13 Å", "In2": "8 Cu (4 at 2.67, 2 at 2.86 and 2 at 2.98 Å), 5 In (1 at 2.93 and 4 at 3.30 Å) and 1 Zr at 2.96 Å", "In3": "7 Cu (2 at 2.59, 4 at 2.75 and 1 at 3.17 Å), 4 In (2 at 2.99 and 2 at 3.35 Å) and 2 Zr at 3.08 Å", "In4": "7 Cu (6 at 2.69 to 2.78 and 1 at 3.20 Å), 6 In (1 at 2.94 and 5 at 3.30 to 3.36 Å) and 1 Zr at 3.01 Å"}, "lowest_mixture_of_other_formulas": [{"formula": "ZrCu8In3", "space_group": "R3m", "share_of_atoms": 0.668, "formation_energy_eV_per_atom": -0.121, "structure_is_from": "Alexandria"}, {"formula": "CuIn2", "space_group": "Fm-3m", "share_of_atoms": 0.247, "formation_energy_eV_per_atom": -0.078, "structure_is_by_analogy": true}, {"formula": "Zr2CuIn5", "space_group": "P4_2/mnm", "share_of_atoms": 0.085, "formation_energy_eV_per_atom": -0.335, "structure_is_by_analogy": true}], "energy_above_that_mixture_meV_per_atom": 22}, "structure": {"cell": {"a": 5.204, "b": 8.947, "c": 9.016}, "sites": [["Zr", "2a", 0, 0, 0], ["Cu", "2b", 0, 0.5, 0.3321], ["Cu", "4d", 0, 0.272, 0.5057], ["Cu", "8e", 0.2501, 0.2422, 0.7665], ["In", "2a", 0, 0, 0.3473], ["In", "2a", 0, 0, 0.6718], ["In", "2b", 0, 0.5, 0.6833], ["In", "4d", 0, 0.3358, 0.0172]], "relaxed_in": "r²SCAN", "before_relaxation": {"source": "a guess, made by putting other elements into another crystal's structure, and relaxing or resizing it with learned potentials", "space_group": "Imm2", "cell": {"a": 5.199, "b": 8.909, "c": 8.994}, "sites": [["Zr", "2a", 0, 0, 0], ["Cu", "2b", 0, 0.5, 0.3374], ["Cu", "4d", 0, 0.2682, 0.507], ["Cu", "8e", 0.2496, 0.2428, 0.7677], ["In", "2a", 0, 0, 0.3459], ["In", "2a", 0, 0, 0.6727], ["In", "2b", 0, 0.5, 0.6789], ["In", "4d", 0, 0.3378, 0.0181]]}}, "notes_on_the_results": {"notes": ["The relaxed crystal is itself among the listed phases, one built by analogy with a form of ZrCu₇Al₅.", "No lower state came from starting with parallel or opposed spins."]}, "run_times": {"relaxation_and_ground_state": ["The learned potential PET-MAD, first guess at the structure, which DFT may not use (13 atoms): 13 s on 4 vCPUs (Intel Xeon).", "r²SCAN single point, 6 runs (13 atoms): from 13 s (192 k-points, light settings) to 34 s (160 k-points, spin-polarised, light settings) on 4 vCPUs (AMD EPYC), summing to 2.4 min.", "r²SCAN single point, 4 runs: from 18 s (13 atoms, 500 k-points) to 43 s (26 atoms, 80 k-points, spin-polarised, light settings) on 16 vCPUs, summing to 2.1 min.", "r²SCAN relaxation (13 atoms, 180 k-points, 4 steps): 18 s on 16 vCPUs (AMD EPYC).", "r²SCAN single point with band energies (13 atoms, 256 k-points, bands at 228 k-points): 32 s on 16 vCPUs (AMD EPYC).", "Together these used 57 vCPU-minutes."]}}